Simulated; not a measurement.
{"formula": "Tl3Mn2PdCl9", "space_group": "P-3m1", "property": "relaxed structure and formation energy", "method": {"name": "r²SCAN+U+rVV10 (U = 1.7 eV on Mn)", "program": "our DFT code", "known_error": "On oxides and halides with a U in our tests, it missed measured formation enthalpies by 0.03 eV per atom and volumes by 2% on average. Its competing phases and elements may have used any of our builds. Put on one zero, their energies agreed within 0.13 meV per atom in nine of ten, but about one magnetic run in fifty ended in another state."}, "notes": ["A learned potential took the relaxation's first steps, and DFT finished it. No distortion of lower symmetry was looked for, except any that an order of spins or orbitals brings, so the crystal may be unstable against one.", "The values with spin–orbit coupling rest on a further run, with no atom moved and the spins started along c. All the others leave it out. In our tests on six compounds, our DFT code and VASP differed by 0.01 eV per atom on average in the coupling's effect on the formation energy.", "The hull is built from a list of measured and predicted phases of these elements, in the same method. Most of those were relaxed by a learned potential and then loosely by DFT, which in a few left the potential's cell as it was.", "The energies of the metals with a U, and of O₂, F₂ and Cl₂, each have a shift that is fitted to measured formation enthalpies.", "A label such as Tl1 counts that element's sites, in the structure's order.", "Our list of phases has no other structure of this formula, so none was compared.", "Its gap is called direct or indirect in the zone of the magnetic cell, which is twice as large as the crystal's primitive cell and folds its bands.", "r²SCAN+U+rVV10 can choose the wrong magnetic order, or give one to a crystal that really has none."], "caution": "Some of these results are doubtful; see the notes after them.", "structure": {"cell": {"a": 7.022, "c": 8.599}, "sites": [["Tl", "1a", 0, 0, 0], ["Tl", "2d", "1/3", "2/3", 0.3392], ["Mn", "2d", "1/3", "2/3", 0.8327], ["Pd", "1b", 0, 0, 0.5], ["Cl", "3e", 0.5, 0, 0], ["Cl", "6i", 0.1675, 0.8325, 0.6677]], "relaxed_in": "r²SCAN+U+rVV10 (U = 1.7 eV on Mn)", "before_relaxation": {"source": "a calculated one from the Alexandria database", "space_group": "P-3m1", "cell": {"a": 7.079, "c": 8.674}, "sites": [["Tl", "1a", 0, 0, 0], ["Tl", "2d", "1/3", "2/3", 0.3372], ["Mn", "2d", "1/3", "2/3", 0.8291], ["Pd", "1b", 0, 0, 0.5], ["Cl", "3e", 0.5, 0, 0], ["Cl", "6i", 0.1697, 0.8303, 0.6714]]}}, "values": {"formation_energy_eV_per_atom": -1.252, "energy_above_hull_meV_per_atom": 27, "band_gap_eV": 1.2, "gap_is_direct": true, "least_direct_gap_eV": 1.2, "density_g_per_cm3": 5.19, "volume_Å3_per_atom": 24.48, "magnetic_order": "antiferromagnetic", "kind_of_order_is_decided_in_this_method": true, "net_moment_μB_per_formula_unit": 0.0, "formation_energy_with_spin_orbit_eV_per_atom": -1.212, "band_gap_with_spin_orbit_eV": 1.18, "dimensions_of_bonding": 3, "is_polar": false, "nearest_neighbours_Å": {"Mn–Cl": 2.47, "Pd–Cl": 2.5, "Tl–Cl": 3.47}, "neighbours": {"Tl1": "12 Cl at 3.51 Å [TlCl₁₂ cuboctahedron]", "Tl2": "12 Cl (3 at 3.47, 6 at 3.51 and 3 at 3.55 Å) [TlCl₁₂ cuboctahedron]", "Mn": "6 Cl (3 at 2.47 and 3 at 2.49 Å) [MnCl₆ octahedron]", "Pd": "6 Cl at 2.50 Å [PdCl₆ octahedron]", "Cl1": "2 Mn at 2.49 Å (180° apart) and 4 Tl (2 at 3.51 and 2 at 3.55 Å)", "Cl2": "1 Mn at 2.47 Å, 1 Pd at 2.50 Å (Mn–Cl–Pd 180°) and 4 Tl (1 at 3.47 and 3 at 3.51 Å)"}, "lowest_mixture_of_other_formulas": [{"formula": "TlMnCl3", "space_group": "Pnma", "share_of_atoms": 0.667, "formation_energy_eV_per_atom": -1.48, "structure_is_from": "the Materials Project"}, {"formula": "TlPdCl3", "space_group": "Pm-3m", "share_of_atoms": 0.333, "formation_energy_eV_per_atom": -0.877, "structure_is_from": "our own calculations"}], "energy_above_that_mixture_meV_per_atom": 27}, "notes_on_the_results": {"notes": ["Through its 12 Cl, Tl1 shares faces with 6 Tl, 6 Mn and 2 Pd, and corners with 12 Tl. Through its 12 Cl, Tl2 shares faces with 6 Tl, 5 Mn and 3 Pd, and corners with 12 Tl. Through its 6 Cl, Mn shares faces with 8 Tl, and corners with 3 Mn (Mn–Cl–Mn 180°) and 3 Pd. Through its 6 Cl, Pd shares faces with 8 Tl, and corners with 6 Mn.", "The formation energy is relative to hcp Tl, Mn's fitted energy, fcc Pd (ferromagnetic in r²SCAN+rVV10, unlike the real metal; the moments lower that metal by about 10 meV per Pd atom) and Cl₂'s fitted energy.", "Occupations of the d shells' natural orbitals, out of 1 for each spin, with U = 1.7 eV on Mn: Mn, majority 1.00 × 3, 0.97 × 2 and minority 0.12 × 2, 0.03 × 3.", "The crystal has moments on Pd, which has no U, and in our tests on such compounds the gap in r²SCAN+U+rVV10 was typically a third of HSE06's."]}, "run_times": {"relaxation_and_ground_state": ["The learned potential PET-OMat, first guess at the structure, which DFT may not use (15 atoms): 10 s on 4 vCPUs (AMD EPYC).", "Our DFT code, r²SCAN+U+rVV10 single point, 6 runs (15 atoms, spin-polarised): from 20 s (36 k-points, light settings) to 30 s (36 k-points) on 4 vCPUs (Intel Xeon), summing to 2.5 min.", "Our DFT code, r²SCAN+U+rVV10 single point, 10 runs (spin-polarised): from 11 s to 27 s (both of those: 30 atoms, 18 k-points, light settings) on 16 vCPUs (Intel Xeon), summing to 2.9 min.", "Our DFT code, r²SCAN+U+rVV10 search for the lowest filling of the orbitals (15 atoms, 9 k-points, spin-polarised, light settings): 63 s on 4 vCPUs (Intel Xeon).", "Our DFT code, r²SCAN+U+rVV10 relaxation, 6 runs (spin-polarised): from 14 s (15 atoms, 135 k-points, 2 steps) to 62 s (30 atoms, 72 k-points, 2 steps) on 16 vCPUs (Intel Xeon), summing to 3.5 min.", "Our DFT code, r²SCAN+U+rVV10 single point with band energies, 3 runs (30 atoms, spin-polarised): from 23 s (9 k-points, bands at 8 k-points) to 56 s (72 k-points, bands at 14 k-points) on 16 vCPUs (Intel Xeon), summing to 1.8 min.", "Our DFT code, r²SCAN+U+rVV10+SOC single point with band energies (30 atoms, 9 k-points, bands at 8 k-points): 39 s on 16 vCPUs (Intel Xeon).", "Together these used 2.6 vCPU-hours."]}}